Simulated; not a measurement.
{"formula": "Na3Ca3ReO8", "space_group": "R-3m", "property": "Bader charges", "method": {"name": "r²SCAN, with Bader's analysis of the density", "program": "our DFT code", "known_error": "In our tests on over 100 crystals, our DFT code's and VASP's mean charges of an element differed by 0.01 e in the median, and by about 0.3 e at most, in perchlorates, where our DFT code's match a calculation with all the electrons."}, "notes": ["Sites are numbered by element in the order of the structure's list, and are given only where an element's atoms differ by 0.05 e or more.", "A Bader charge is not an oxidation state: in a salt it's usually smaller, and in an alloy it also counts how the atoms share the space.", "Our own script averages the atoms' charges, and gives any maximum of the density on a bond between two like atoms of a non-metal or metalloid to those atoms.", "The values leave out spin–orbit coupling.", "The remaining notes are on the crystal's structure and ground state.", "The gap in r²SCAN is typically 20 to 30% too narrow, by our tests.", "With spin–orbit coupling a gap in r²SCAN is usually too narrow, so it needn't be nearer the real one than the gap without."], "structure": {"cell": {"a": 6.684, "c": 16.302}, "sites": [["Na", "9d", 0.5, 0, 0.5], ["Ca", "9e", 0.5, 0, 0], ["Re", "3a", 0, 0, 0], ["O", "6c", 0, 0, 0.2606], ["O", "18h", 0.1343, 0.8657, 0.0656]], "relaxed_in": "r²SCAN", "starting_structure": "a calculated one from the Alexandria database"}, "values": {"mean_charges_e": {"Na": 0.87, "Ca": 1.55, "Re": 3.08, "O": -1.29}, "charges_of_unlike_sites_e": {"O1": -1.51, "O2": -1.22}, "mean_basin_volumes_Å3": {"Na": 8.4, "Ca": 12.2, "Re": 8.6, "O": 16.8}}, "ground_state": {"method": "r²SCAN", "program": "our DFT code", "energy_above_hull_meV_per_atom": 47, "magnetic_order": "none"}, "notes_on_the_results": {"notes": ["The basins leave out 3% of the cell, where the density is under 0.001 electrons per bohr³."]}, "run_times": {"this_property": ["Our DFT code, r²SCAN single point with Bader charges (15 atoms, 6×6×6 k-mesh): 45 s on 4 vCPUs (Intel Xeon)."]}}